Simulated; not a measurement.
{"formula": "CaEuI4", "space_group": "P2/m", "property": "Mössbauer parameters", "of": {"nucleus": "151Eu"}, "method": {"name": "r²SCAN+rVV10", "program": "dft", "known_error": "In our tests its isomer shifts missed 26 measured ones by 1.3 mm/s on average, of a range of 14."}, "notes": ["The parameters are for atoms at rest. Velocities are for the γ ray of 21.54 keV. The coupling is eQVzz, for the ground level's tabulated quadrupole moment Q of +903 mb (Stone, IAEA, INDC(NDS)-0833, 2021).", "The isomer shift is against EuF₃, from the density at the nucleus by a straight line that is fitted to the measured shifts of 26 sites. It spreads the shifts of Eu(II) about half as widely again as they are measured. For Eu(III) it has held only in oxides and a fluoride. Beside Cl and Br, r²SCAN left that ion partly divalent, and its shift 4 mm/s too low. We haven't compared this nucleus's calculated couplings with measured ones.", "Spin–orbit coupling is left out, which can move the gradients at and beside Eu and I. In our tests it moved some heavy elements' by next to nothing, and Bi's in Bi₂Se₃ by over half.", "The gradients are those of the magnetic state, whose order, uneven filling of the orbitals or slight distortion can give a site a gradient or an asymmetry that the structure's symmetry forbids.", "The remaining notes are on the crystal's structure and ground state.", "r²SCAN can make the volume of a compound of divalent Eu 5% too small.", "r²SCAN puts europium's filled 4f states too high, so the real gap may be much wider than r²SCAN's.", "With spin–orbit coupling a gap in r²SCAN+rVV10 is usually too narrow, so it needn't be nearer the real one than the gap without.", "r²SCAN+rVV10 can choose the wrong magnetic order, or give one to a crystal that really has none."], "caution": "The crystal's structure or ground state is in some doubt; see the notes after the results.", "values": {"sites": {"Eu": {"isomer_shift_mm_per_s": -13.2, "quadrupole_coupling_mm_per_s": 2.57, "Vzz_1e21_V_per_m2": 2.04, "asymmetry": 0.72, "Vzz_axis": "at 65° to its shortest bond (to I)"}}}, "structure": {"cell": {"a": 7.918, "b": 4.557, "c": 7.48, "beta": 110.5}, "sites": [["Ca", "1a", 0, 0, 0], ["Eu", "1e", 0.5, 0.5, 0], ["I", "2m", 0.2385, 0, 0.7426], ["I", "2n", 0.2421, 0.5, 0.2535]], "relaxed_in": "r²SCAN+rVV10", "starting_structure": "a calculated one from the Alexandria database"}, "ground_state": {"method": "r²SCAN+rVV10", "program": "dft", "energy_above_hull_meV_per_atom": 10, "magnetic_order": "ferromagnetic", "kind_of_order_is_decided_in_this_method": false}, "notes_on_the_results": {"notes": ["No hyperfine field is given, since in our tests at Eu and Gd its contact part was 3 to 8 times the whole measured field.", "The remaining notes are on the crystal's structure and ground state.", "The magnetic order is undecided, since the lowest states are too close to rank with confidence.", "The gap depends on the order: in r²SCAN+rVV10 and on the same k-points, another state, with opposed spins and no net moment, has a gap that is 0.10 eV wider."]}, "run_times": {"this_property": ["r²SCAN+rVV10 single point with electric field gradients (6 atoms, 160 k-points, spin-polarised): 22 s on 16 vCPUs (AMD EPYC)."]}}